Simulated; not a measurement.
{"material": "amorphous C₈₇H₁₃ at 2.854 g/cm³", "family": "covalent amorphous films", "design": {"base": "C", "second": "H", "second_percent": 13, "third": null, "third_percent": 0, "fourth": null, "fourth_percent": 0, "packing": 89}, "nominal_atomic_percent": {"C": 87.0, "H": 13.0}, "method": "One cell of this glass, which learned potentials quenched from the melt and DFT then relaxed. One cell's values scatter about the glass's. Springs hindered gas molecules from forming while it was hot, and where there is Si they also hinder any O from bonding to C or H. The density is an input. So fast a quench leaves far more dangling bonds than a real film has, and the composition may really crystallise or unmix. VASP then calculated the cells in r²SCAN+rVV10 at one k-point, without spin. A cell counts as relaxed if no force is over 0.15 eV/Å. A learned potential proposes how the ions follow a strain or a field, and directions in which it slides are pinned. That can leave one cell's modulus a fifth too high. The moduli are Voigt's averages, an upper bound. Neighbours are counted within 0.4 Å of the sum of their covalent radii but not across four-membered rings, and their means are over the atoms other than hydrogen. The mean bond length averages each kind of bond's median, and leaves out bonds to hydrogen. The formation energy is from the elements' crystals and molecules, whose runs had their own cutoff and k-meshes, with no correction. The electrons' responses are plain r²SCAN's. The spectrum is of independent electrons on a finer mesh, with the empty bands raised by HSE06's shift. The index is at 633 nm, from ε∞ in a finite field, with that spectrum's dispersion. A defect's absorption can pull a cell's index below √ε∞.", "check_against_measurements": {"summary": "Against measurements on deposited films, at their measured densities, this method's mean error, and its root-mean-square error in a change, were: Young's modulus 15% high and 31% (9 cases, and 4 with no value); index 31% high and 76% (10 cases, and 7 with no value); dielectric constant κ 4% low and 23% (13 cases, and 1 with no value). Over amorphous materials of all sorts, they were 1% high and 2% for 50 bond lengths, and 1% high and 13% for 53 coordination numbers. The index did no better than predicting no change. No formation energy or thermal conductivity was compared.", "properties": {"Young's modulus": {"bar": "missed, with an error in a change of 31%, against a bar of 22% and 143% for predicting no change", "least_change_taken_as_resolved": "37%"}, "dielectric constant κ": {"bar": "missed, with an error in a change of 23%, against a bar of 15% and 40% for predicting no change", "least_change_taken_as_resolved": "27%"}, "mean bond length": {"bar": "missed, with an error in a change of 2.7% among films, against a bar of 2% and 22% for predicting no change", "least_change_taken_as_resolved": "4%"}, "mean coordination number": {"bar": "missed, with an error in a change of 13% (15% among films), against a bar of 10% and 69% for predicting no change", "least_change_taken_as_resolved": "17%"}}, "failed": {"refractive index": "an error in a change of 76%, against a bar of 3.5% and 18% for predicting no change"}}, "atoms_in_the_cell": {"C": 94, "H": 14}, "density_g_per_cm3": 2.854, "youngs_modulus_gpa": 549.751, "mean_coordination": 3.511, "mean_bond_length_angstrom": 1.493, "formation_energy_ev_per_atom": 0.515, "pressure_gpa": 19.071, "bulk_modulus_gpa": 326.027, "shear_modulus_gpa": 225.499, "electronic_dielectric_constant": 8.992, "hse06_gap_between_levels_at_gamma_ev": 1.707, "failures": [], "structure_from_the_learned_potential": {"cubic_cell_side_angstrom": 8.729, "positions_angstrom": {"C": [[4.404, 8.644, 0.619], [3.634, 7.004, 6.468], [2.45, 3.762, 2.634], [2.514, 1.381, 1.873], [2.791, 3.067, 3.857], [4.353, 5.034, 3.095], [2.782, 7.735, 3.525], [5.604, 5.203, 7.418], [4.733, 7.366, 7.226], [2.905, 6.834, 1.229], [2.529, 5.62, 0.5], [3.471, 0.599, 7.151], [2.842, 5.243, 3.151], [1.99, 0.055, 4.175], [5.985, 0.708, 6.118], [7.425, 3.798, 1.119], [5.818, 0.957, 7.64], [6.756, 6.354, 0.891], [0.729, 4.941, 6.285], [7.81, 5.974, 3.803], [2.144, 2.032, 5.87], [0.727, 4.013, 8.56], [1.416, 4.35, 7.272], [2.309, 6.668, 2.636], [8.258, 8.665, 3.698], [7.567, 5.199, 1.585], [6.161, 2.974, 6.783], [2.86, 4.153, 7.363], [4.379, 7.25, 1.228], [8.248, 8.255, 0.819], [3.514, 6.015, 5.451], [6.304, 8.232, 2.472], [1.7, 7.789, 7.81], [3.476, 1.631, 6.096], [4.219, 8.017, 3.652], [6.98, 6.852, 8.263], [2.482, 5.453, 4.646], [2.735, 1.188, 8.234], [8.519, 2.357, 6.426], [6.847, 2.601, 4.437], [5.912, 2.099, 5.553], [5.068, 7.423, 2.611], [0.754, 0.788, 3.494], [3.025, 0.517, 0.728], [0.186, 4.778, 3.898], [2.266, 2.863, 1.589], [5.336, 2.455, 7.87], [8.024, 2.842, 2.179], [4.456, 2.215, 5.318], [0.547, 2.307, 4.115], [2.625, 8.068, 6.662], [0.904, 8.196, 1.403], [4.938, 3.282, 0.135], [8.192, 2.372, 5.098], [8.313, 7.212, 3.053], [6.811, 5.248, 2.947], [1.84, 2.57, 4.655], [8.088, 7.606, 8.223], [6.656, 7.034, 5.981], [1.617, 1.89, 8.114], [7.069, 6.051, 5.091], [4.869, 4.868, 8.673], [6.907, 8.367, 5.78], [5.964, 6.59, 7.213], [5.313, 5.994, 1.034], [1.185, 5.102, 4.956], [8.14, 8.495, 5.149], [1.084, 0.871, 2.069], [6.973, 0.501, 3.148], [4.924, 3.977, 3.711], [5.396, 5.875, 2.572], [1.735, 8.273, 5.513], [7.334, 7.485, 1.79], [7.526, 2.653, 7.486], [3.393, 4.995, 8.423], [0.113, 3.502, 3.269], [1.152, 5.185, 0.622], [0.152, 1.867, 1.317], [6.0, 4.358, 6.478], [0.819, 6.899, 2.279], [4.082, 3.048, 4.299], [2.101, 7.971, 0.533], [6.365, 4.065, 4.027], [1.115, 2.04, 6.809], [6.833, 1.945, 3.066], [7.175, 1.368, 8.236], [6.497, 4.835, 5.262], [7.963, 0.97, 0.52], [0.303, 5.715, 1.498], [0.439, 7.782, 7.325], [7.968, 3.804, 8.432], [4.7, 8.698, 7.877], [1.211, 2.742, 0.516], [0.458, 8.04, 5.907]], "H": [[7.585, 4.716, 7.996], [5.901, 2.173, 2.564], [4.39, 0.37, 3.615], [3.396, 4.313, 6.438], [3.082, 3.138, 7.639], [4.493, 5.741, 5.099], [3.152, 1.261, 2.724], [8.401, 5.021, 6.424], [5.15, 0.522, 1.134], [5.052, 0.266, 5.804], [4.648, 7.759, 4.62], [6.37, 3.562, 1.099], [4.439, 2.928, 1.023], [2.746, 0.81, 4.28]]}}, "structure_relaxed_by_dft": {"cubic_cell_side_angstrom": 8.729, "positions_angstrom": {"C": [[4.396, 8.65, 0.616], [3.655, 6.988, 6.488], [2.477, 3.76, 2.615], [2.506, 1.369, 1.871], [2.841, 3.049, 3.821], [4.37, 5.039, 3.098], [2.734, 7.762, 3.54], [5.596, 5.194, 7.434], [4.734, 7.367, 7.228], [2.886, 6.84, 1.233], [2.501, 5.627, 0.484], [3.457, 0.594, 7.135], [2.847, 5.233, 3.15], [1.98, 0.138, 4.158], [5.989, 0.7, 6.103], [7.407, 3.796, 1.126], [5.82, 0.943, 7.63], [6.754, 6.355, 0.905], [0.746, 4.819, 6.242], [7.818, 5.987, 3.796], [2.185, 2.117, 5.869], [0.718, 3.986, 8.576], [1.427, 4.049, 7.246], [2.284, 6.668, 2.654], [8.259, 8.691, 3.686], [7.563, 5.202, 1.586], [6.145, 2.977, 6.778], [2.891, 4.106, 7.397], [4.366, 7.252, 1.239], [8.237, 8.262, 0.813], [3.535, 5.97, 5.453], [6.292, 8.225, 2.501], [1.698, 7.797, 7.792], [3.484, 1.667, 6.104], [4.184, 8.021, 3.69], [6.982, 6.846, 8.275], [2.537, 5.421, 4.664], [2.698, 1.179, 8.221], [8.494, 2.382, 6.407], [6.849, 2.614, 4.435], [5.921, 2.099, 5.543], [5.034, 7.443, 2.62], [0.761, 0.818, 3.503], [3.008, 0.516, 0.719], [0.17, 4.816, 3.888], [2.257, 2.857, 1.601], [5.332, 2.444, 7.875], [8.004, 2.842, 2.187], [4.475, 2.211, 5.297], [0.565, 2.341, 4.112], [2.644, 8.066, 6.64], [0.89, 8.203, 1.401], [4.945, 3.262, 0.155], [8.2, 2.416, 5.096], [8.299, 7.231, 3.044], [6.814, 5.261, 2.958], [1.871, 2.609, 4.64], [8.099, 7.586, 8.22], [6.677, 7.022, 6.004], [1.612, 1.908, 8.136], [7.095, 6.039, 5.109], [4.864, 4.855, 8.697], [6.901, 8.343, 5.769], [5.965, 6.587, 7.234], [5.309, 5.995, 1.049], [1.181, 5.086, 4.98], [8.137, 8.459, 5.127], [1.077, 0.869, 2.072], [6.963, 0.524, 3.122], [4.944, 3.982, 3.691], [5.403, 5.897, 2.585], [1.764, 8.261, 5.464], [7.333, 7.486, 1.809], [7.504, 2.66, 7.478], [3.377, 4.973, 8.448], [0.103, 3.536, 3.281], [1.122, 5.197, 0.583], [0.144, 1.874, 1.331], [5.971, 4.362, 6.479], [0.804, 6.907, 2.269], [4.114, 3.038, 4.278], [2.09, 7.977, 0.523], [6.377, 4.078, 4.024], [1.173, 2.378, 6.846], [6.804, 1.966, 3.078], [7.16, 1.369, 8.238], [6.494, 4.843, 5.261], [7.958, 0.977, 0.516], [0.29, 5.712, 1.488], [0.438, 7.776, 7.303], [7.954, 3.795, 8.435], [4.686, 8.703, 7.872], [1.202, 2.74, 0.549], [0.459, 8.019, 5.866]], "H": [[7.574, 4.715, 8.004], [5.864, 2.214, 2.581], [4.358, 0.375, 3.673], [3.389, 4.347, 6.468], [3.248, 3.125, 7.627], [4.514, 5.798, 5.032], [3.168, 1.236, 2.704], [8.411, 4.744, 6.329], [5.143, 0.53, 1.142], [5.059, 0.255, 5.782], [4.6, 7.722, 4.652], [6.347, 3.583, 1.119], [4.479, 2.896, 1.063], [2.741, 0.882, 4.248]]}}, "run_times": ["melt and quenches on learned NEPs in LAMMPS, and an anneal on PET-MAD-S 1.6, 6 runs (108 to 109 atoms): 5,824 to 6,145 s each on 4 vCPUs (AMD EPYC).", "r²SCAN+rVV10 relaxation in VASP, 6 runs (108 to 109 atoms): 216 to 2,409 s each on 16 vCPUs (AMD EPYC, Intel Xeon).", "r²SCAN response to a field in VASP, 2 runs (108 to 109 atoms): 580 to 653 s each on 16 vCPUs (AMD EPYC, Intel Xeon).", "r²SCAN+rVV10 force constants in VASP, 2 runs (108 to 109 atoms): 316 to 394 s each on 16 vCPUs (Intel Xeon).", "r²SCAN+rVV10 elastic constants in VASP, 6 runs (108 to 109 atoms): 482 to 1,308 s each on 16 vCPUs (AMD EPYC, Intel Xeon).", "HSE06 levels in VASP, 4 runs (108 to 109 atoms): 65 to 335 s each on 16 vCPUs (AMD EPYC, Intel Xeon).", "r²SCAN optical spectrum in VASP, 4 runs (108 to 109 atoms): 216 to 392 s each on 16 vCPUs (AMD EPYC, Intel Xeon).", "r²SCAN response to a field in VASP, with no result, 2 runs: 39 to 65 s each on 16 vCPUs (AMD EPYC, Intel Xeon)."]}